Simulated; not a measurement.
{"formula": "Rb2(O2)Br2", "space_group": "P-3m1", "property": "effective masses", "method": {"name": "r²SCAN+rVV10 without spin–orbit coupling or phonons, as the bare bands' conductivity masses, averaged over each edge's carriers at 300 K", "program": "The DFT code and BoltzTraP2 26.3.1"}, "notes": ["A carrier's mass is the harmonic mean over directions.", "The distance to the next band is the least at one k-point, among the states within 0.1 eV of the edge.", "The masses are averaged over magnetic domains.", "A density-of-states mass is that of one band with both spins which would hold as many carriers.", "The moments are held in their order, which a real crystal may have lost at 300 K. Another order, even of nearly the same energy, can halve or double a heavy mass.", "Values are capped at 50 mₑ. A heavier mass is only rough, and the interpolation's noise can make it far too light.", "Coordinates of k are in the reciprocal axes of the conventional cell.", "The remaining notes are on the crystal's structure and ground state.", "Where the moments lie on non-metals, the gap in r²SCAN+rVV10 can be far narrower than a hybrid functional's.", "r²SCAN+rVV10 can choose the wrong magnetic order, or give one to a crystal that really has none."], "caution": "Some of these results are doubtful; see the notes after them.", "structure": {"cell": {"a": 5.843, "c": 6.802}, "sites": [["Rb", "2d", "1/3", "2/3", 0.2494], ["Br", "2d", "1/3", "2/3", 0.7484], ["O", "2c", 0, 0, 0.089]], "relaxed_in": "r²SCAN+rVV10", "starting_structure": "a calculated one from the Alexandria database"}, "values": {"electron_mass_mₑ": 32, "electron_masses_by_direction_mₑ": {"in the ab plane": 23, "along c": "over 50"}, "electron_density_of_states_mass_mₑ": 20, "effective_density_of_conduction_states_at_300_K_per_cm3": 2.3e+21, "conduction_bottom_at": "near k = (0.25, 0.08, 0.38)", "distance_to_the_next_conduction_band_of_its_spin_eV": 0.0, "distance_to_the_conduction_bottom_of_the_other_spin_eV": 3.06, "hole_mass_mₑ": 3.0, "hole_masses_by_direction_mₑ": {"in the ab plane": 7.4, "along c": 1.4}, "hole_density_of_states_mass_mₑ": 3.8, "effective_density_of_valence_states_at_300_K_per_cm3": 1.9e+20, "valence_top_at": "Γ", "distance_to_the_next_valence_band_of_its_spin_eV": 0.01, "distance_to_the_valence_top_of_the_other_spin_eV": 0.01}, "ground_state": {"method": "r²SCAN+rVV10", "program": "dft", "energy_above_hull_meV_per_atom": 44, "magnetic_order": "ferromagnetic", "kind_of_order_is_decided_in_this_method": false}, "notes_on_the_results": {"notes": ["Electrons, whose edge lies at a point near k = (0.25, 0.08, 0.38): 22.7 mₑ in the ab plane and 230 along c, with a harmonic mean of 32.5. Their density-of-states mass, that of one band with both spins which would hold as many carriers as all their valleys do, is 20.3 mₑ. At the edge's own wavevector, the next band of its spin lies 0.07 eV higher. Among the states within 0.1 eV of the edge, that vertical distance falls to zero. The other spin's edge lies about 3.06 eV higher.", "The remaining notes are on the crystal's structure and ground state.", "The crystal's relaxation began in space group C2/m with 6 atoms in the primitive cell, and ended within 0.03 Å of the higher symmetry of space group P-3m1.", "The magnetic order is undecided, since the lowest states are too close to rank with confidence."], "on_the_method": {"known_error": "We have no test on magnets or on bands as narrow as its electrons' and holes', whose masses depend strongly on the functional, and whose real carriers often hop as small polarons."}}, "run_times": {"this_property": ["r²SCAN+rVV10 single point with band energies, 6 runs (6 atoms, 252 k-points, spin-polarised): from 9 s (bands at 78 k-points) to 23 s (bands at 263 k-points) on 16 vCPUs (Intel Xeon), summing to 98 s.", "BoltzTraP2, band interpolation and Boltzmann transport (6 atoms, 14 bands, 597 irreducible k-points): 11 s on 4 vCPUs (AMD EPYC).", "Together these used 27 vCPU-minutes."]}}